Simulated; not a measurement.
{"formula": "PaPu6O12", "space_group": "R-3", "property": "band gap", "method": {"name": "HSE06, without phonons or spin–orbit coupling", "program": "dft", "known_error": "We have no test on such magnets, and in our tests on four magnetic dioxides of actinides HSE06 missed the measured gap by 0.3 eV on average."}, "notes": ["The least direct gap is taken within one spin.", "HSE06's band edges were sought on its k-mesh, at points where the ground state's bands lie at or near their edges, and where its own levels pointed to a narrower gap. So a place that symmetry doesn't fix is usually taken from those bands, and is only rough.", "HSE06 with spin–orbit coupling isn't set up here for magnets.", "Spin–orbit coupling, which is left out, splits a partly filled f shell, and may change this gap markedly.", "Coordinates of k are in the reciprocal axes of the conventional cell.", "The remaining notes are on the crystal's structure and ground state.", "Few compounds of Pa have been made, so a missing competing phase is likelier than usual.", "A partly filled 5f shell has several states in r²SCAN, and a calculation can end in one that is up to 0.1 eV per atom above the lowest, with another gap and another ranking of the magnetic orders.", "r²SCAN can give a metal moments that are too large, or that the real one lacks, and can choose the wrong order."], "caution": "Some of these results are doubtful; see the notes after them.", "values": {"band_gap_eV": 0.12, "gap_type": "indirect", "valence_top_at": "near k = (0.33, 0.33, 0.5)", "conduction_bottom_at": "near k = (0.44, 0.56, 0.06)", "least_direct_gap_eV": 0.15, "least_direct_gap_at": "near k = (0.79, −0.38, 0.27)", "band_gap_with_spin_orbit_eV": null}, "structure": {"cell": {"a": 10.244, "c": 9.632}, "sites": [["Pa", "3a", 0, 0, 0], ["Pu", "18f", 0.0445, 0.2528, 0.6504], ["O", "18f", 0.0342, 0.2244, 0.4013], ["O", "18f", 0.0388, 0.2036, 0.8907]], "relaxed_in": "r²SCAN", "starting_structure": "a calculated one from the Alexandria database"}, "ground_state": {"method": "r²SCAN", "program": "dft", "energy_above_hull_meV_per_atom": 0, "band_gap_eV": 0.0, "band_gap_with_spin_orbit_eV": 0.0, "magnetic_order": "ferromagnetic"}, "notes_on_the_results": {"notes": ["Both edges belong to the majority spin.", "HSE06's state is the lower of two that were found with the d or f orbitals filled differently, by 3 meV per atom.", "The remaining notes are on the crystal's structure and ground state.", "The ground state's moments on plutonium are the spins alone, without the orbital moments that spin–orbit coupling brings. The real moments on plutonium, and their order, may be quite different, or they may vanish.", "r²SCAN puts the filled 5f levels of protactinium and plutonium too high and the empty ones too low, which can close a gap, and then makes its magnetic order unreliable. Such salts are usually insulators, so the real crystal may well have a gap.", "Spin–orbit coupling takes the ground state's density of states at the Fermi level from 0.92 to 0.72 per eV per atom. So large a change may come from a sharp peak, and is then unreliable."]}, "run_times": {"this_property": ["HSE06 single point with band energies, 4 runs (19 atoms, 54 k-points, spin-polarised): from 14 min (bands at 7 k-points) to 89 min (bands at 14 k-points) on 16 vCPUs, summing to 3.9 h.", "PBEsol+U single point, 2 runs (19 atoms, 3×3×3 k-mesh, spin-polarised): 92 to 94 s each on 4 vCPUs (Intel Xeon).", "PBEsol+U search for the lowest filling of the orbitals (19 atoms, 3×3×3 k-mesh, spin-polarised, light settings): 17 min on 4 vCPUs (Intel Xeon).", "Together these used 64 vCPU-hours."]}}